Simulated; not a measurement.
{"formula": "KCd2Cl5", "space_group": "Cmcm", "property": "band gap", "method": {"name": "HSE06, without phonons or spin–orbit coupling, but for the values that name the coupling", "program": "dft"}, "notes": ["Coordinates of k are in the reciprocal axes of the conventional cell."], "structure": {"cell": {"a": 5.37, "b": 11.877, "c": 12.895}, "sites": [["K", "4c", 0, 0.0113, 0.25], ["Cd", "8f", 0, 0.3517, 0.0588], ["Cl", "4c", 0, 0.2772, 0.25], ["Cl", "8f", 0, 0.1571, 0.5384], ["Cl", "8f", 0, 0.445, 0.624]], "relaxed_in": "r²SCAN+rVV10", "starting_structure": "a calculated one from the Alexandria database"}, "values": {"band_gap_eV": 4.17, "gap_type": "indirect", "valence_top_at": "zone-boundary point k = (0, 1, 0)", "conduction_bottom_at": "Γ", "least_direct_gap_eV": 4.3, "least_direct_gap_at": "Γ", "band_gap_with_spin_orbit_eV": 4.17}, "ground_state": {"method": "r²SCAN+rVV10", "program": "dft", "energy_above_hull_meV_per_atom": 36, "band_gap_eV": 3.41, "magnetic_order": "none"}, "notes_on_the_results": {"notes": ["Spin–orbit coupling doesn't change the gap in r²SCAN on this structure, and so is taken not to change HSE06's."], "on_the_method": {"known_error": "In our tests on ten ionic halides to which it gave 4 to 6 eV, HSE06 was 1.1 to 2.6 eV narrower than the measured band gap."}}, "run_times": {"this_property": ["HSE06 single point with band energies (16 atoms, 24 k-points, bands at 3 k-points): 33 s on 16 vCPUs (Intel Xeon).", "r²SCAN single point, 2 runs (16 atoms): 12 s (24 k-points) and 29 s (147 k-points) on 4 vCPUs (Intel Xeon).", "r²SCAN single point with band energies (16 atoms, 24 k-points, bands at 51 k-points): 10 s on 16 vCPUs (Intel Xeon).", "r²SCAN single point with band energies, 2 runs (16 atoms, 24 k-points): 20 s (bands at 6 k-points) and 29 s (bands at 21 k-points) on 4 vCPUs (Intel Xeon).", "r²SCAN+SOC single point with band energies (16 atoms, 24 k-points, with a search for the band edges over many further k-points): 26 s on 16 vCPUs (Intel Xeon).", "Together these used 24 vCPU-minutes.", "Of these, the runs added for a study of the band edges with spin–orbit coupling (methods run: r²SCAN, r²SCAN+SOC) used 16 vCPU-minutes.", "A calculation may also rest on runs that weren't added for it."]}}